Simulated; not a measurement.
{"material": "amorphous SiO₂/largely crystalline HfO₂ with an oxide layer of 75% P and 25% Po", "family": "dipole layers between amorphous silica and largely crystalline hafnia", "design": {"dopant": "P", "codopant": "Po", "share": 25}, "added_cations_1e14_per_cm2": {"P": 5.44, "Po": 1.81}, "method": "Learned potentials made this structure. NEP89 quenched the two films, and PET-MAD relaxed them, and then, with every mass set to 25 u, melted the middle of the stack at 5000 K, held it at 3200 K for 4.5 ps, cooled it to 1400 K in 9 ps and then to 100 K, and relaxed it. r²SCAN at 500 eV (PAW, Γ point, dipole correction) then relaxed it for up to 12 steps, towards 0.12 eV/Å. Atoms tagged 0 stayed where the potentials put them, and those tagged 2 moved as one body. The undoped stacks' and crystalline oxides' values were calculated beforehand in the DFT code, with the same PAW files. A threshold shift is the vacuum step of a blank, which is the same stack with a layer of HfO₂, less this stack's. In trials with P alone, no chain of bonds joined the silica to the hafnia in 3 of 16 cells. The shift of such a cell is that of two separate faces with the oxide between them, and not of a bonded gate stack.", "check_against_measurements": "This method missed its check: for six elements, differences between mean shifts were 0.32 V off, where 0.25 was allowed and predicting no change gives 0.44. That supports a large change's direction, and not its size. The other quantities are unchecked. No measured shift was compared for P. No measured shift was compared for Po.", "limits": "There is no silicon channel, gate metal or fixed charge, and the layer was put at the interface by hand. The potentials have no explicit long-range electrostatics. PET-MAD's energies favour large dipoles more than r²SCAN's do, so it probably exaggerates differences between layers. The slab's free faces can set its gap. The melt's height is fixed by an assumed volume for each oxide, which the added thickness mostly repeats.", "note": "This is one small glass. Its step scatters from glass to glass by 0.6 to 1.2 V, depending on the layer, so only the mean of many is a prediction. A state's shares are as the DFT code divides it among the atoms, and another division would give other shares.", "zero_of_the_shifts": "The blank only adds HfO₂ to HfO₂, which should shift nothing, yet its vacuum step lies 0.26 ± 0.05 V from that of the stack with no layer, for an unknown cause. So the zero of these shifts is unsure by about that much, and those from the blank were mostly more negative than the measured ones.", "threshold_shift_of_all_cells_V": {"mean": -1.216, "standard_error": 0.086, "cells": 121, "mean_from_the_stack_with_no_layer": -0.967}, "r2SCAN": {"vacuum_step_hafnia_less_silica_eV": -1.541, "slab_gap_eV": 3.104, "highest_filled_state_shares": {"Si": 0.0, "O": 0.95, "Hf": 0.05, "P": 0.0, "Po": 0.0}, "lowest_empty_state_shares": {"Si": 0.01, "O": 0.47, "Hf": 0.01, "P": 0.02, "Po": 0.49}, "threshold_shift_V": -0.153, "largest_force_left_eV_per_angstrom": 0.454, "dopants": {"P": {"effective_coordination_number": 3.83, "oxygen_bond_angstrom": 1.532, "share_of_its_oxygens_on_Si": 0.14, "share_of_its_oxygens_on_Hf": 0.55}, "Po": {"effective_coordination_number": 2.91, "oxygen_bond_angstrom": 1.994, "share_of_its_oxygens_on_Si": 0.29, "share_of_its_oxygens_on_Hf": 0.14}}, "Si_O_Si_bridges": 44, "oxygens_on_one_Si": 8, "O_O_bonds": 0}, "structure_from_the_learned_potentials": {"cell_angstrom": [10.5, 10.5, 30.0], "elements": "Si O O O O O Si O O O O O Si Si O Si O O O Si O O O Si O Si Si Si O O Si Si O Si Si Si O O O Si Si O Si O O Si O O O O O Si O Si O O O O Si O Si O Si O O O O O O O O O O O O O O O Hf Hf O O O O O Hf Hf Hf Hf O O O O O O O Hf O Hf Hf O Hf O Hf Hf O O O O O Hf O O O O O O Hf O O O Hf O O Hf Hf O Hf O O Hf O Hf Hf O Hf O O O O O O Hf Hf O P O O O P O O O O O P O P P O O O O O P Po O O Po O O", "tags": "110111110011111110000100100001110110001000001000001010101010001011100111111222121221212111212211212222212221112112122112121111122212212211122211111111111111111111111111111", "positions_angstrom": [[0.888, 1.649, 11.266], [9.655, 3.016, 17.425], [5.498, 1.942, 7.738], [3.754, 7.486, 10.035], [6.391, 5.145, 12.913], [4.312, 9.754, 10.911], [2.526, 6.686, 9.378], [3.164, 9.342, 13.225], [8.62, 5.064, 6.639], [3.021, 6.167, 7.945], [4.16, 1.2, 12.454], [8.06, 4.259, 11.018], [4.987, 8.378, 10.502], [6.552, 4.234, 11.502], [3.858, 6.088, 13.005], [1.322, 4.6, 11.239], [5.486, 5.279, 10.741], [2.45, 4.68, 5.736], [6.457, 4.384, 7.968], [3.416, 8.642, 6.2], [3.221, 0.674, 7.378], [8.423, 5.924, 9.061], [1.993, 8.897, 6.996], [6.089, 3.212, 6.916], [1.779, 2.426, 17.035], [8.752, 9.887, 7.261], [2.376, 6.126, 6.43], [6.188, 8.374, 7.751], [5.011, 3.895, 5.913], [3.954, 1.912, 9.91], [3.115, 4.643, 13.362], [4.436, 2.408, 11.427], [9.232, 0.253, 5.961], [8.891, 5.572, 10.558], [0.466, 3.156, 16.434], [0.744, 7.982, 7.522], [3.233, 3.182, 7.731], [9.786, 8.64, 7.433], [1.171, 7.561, 9.067], [7.53, 5.58, 7.755], [8.826, 3.444, 6.54], [0.48, 1.343, 7.579], [0.002, 1.269, 6.019], [3.533, 9.895, 5.169], [2.356, 5.455, 10.371], [3.462, 3.5, 6.132], [7.404, 2.807, 6.068], [4.726, 8.61, 7.133], [8.807, 0.345, 8.58], [3.287, 2.171, 5.225], [8.662, 6.873, 11.476], [3.953, 1.818, 8.28], [1.9, 0.381, 11.357], [2.821, 0.724, 5.772], [3.821, 3.676, 12.231], [9.991, 2.781, 5.612], [6.02, 2.732, 11.348], [9.069, 2.975, 8.082], [5.224, 6.058, 12.175], [6.768, 6.92, 7.332], [9.789, 1.638, 8.639], [0.836, 6.633, 6.592], [3.326, 10.405, 12.012], [7.237, 9.408, 7.087], [5.695, 7.638, 11.864], [10.247, 1.582, 10.162], [1.62, 3.037, 10.935], [3.229, 7.18, 5.519], [1.272, 0.677, 5.258], [10.4, 5.067, 10.694], [5.551, 2.795, 15.225], [6.106, 8.543, 9.365], [0.408, 9.115, 20.655], [8.785, 5.412, 21.149], [8.587, 2.084, 21.234], [9.875, 5.464, 24.782], [1.818, 5.469, 24.821], [7.386, 3.721, 23.013], [2.252, 1.822, 19.032], [0.67, 0.214, 24.401], [7.347, 7.181, 19.854], [9.912, 3.713, 22.824], [1.819, 8.963, 24.821], [2.808, 10.284, 19.292], [4.619, 5.475, 24.763], [9.559, 0.368, 20.584], [3.25, 8.968, 23.286], [7.616, 3.804, 20.711], [1.93, 8.453, 19.754], [3.312, 8.77, 21.22], [4.621, 1.975, 24.764], [1.161, 8.579, 17.795], [9.912, 7.215, 22.825], [4.661, 7.22, 22.804], [0.489, 1.321, 19.664], [6.512, 8.496, 17.354], [8.503, 5.471, 23.309], [10.04, 10.318, 16.846], [8.502, 1.971, 23.308], [0.67, 7.216, 24.403], [7.388, 7.223, 23.013], [5.911, 0.223, 24.396], [4.62, 8.973, 24.76], [0.55, 6.292, 17.465], [0.671, 3.715, 24.403], [2.132, 0.215, 23.003], [4.66, 3.718, 22.808], [3.517, 1.8, 21.0], [7.609, 3.612, 18.6], [6.089, 5.079, 20.977], [5.912, 3.722, 24.396], [0.828, 0.063, 14.377], [5.942, 2.626, 20.217], [7.06, 5.473, 24.826], [5.48, 10.477, 18.95], [2.134, 3.718, 23.006], [9.875, 8.972, 24.78], [7.111, 9.129, 19.233], [10.446, 2.358, 15.105], [1.821, 1.965, 24.821], [5.835, 8.948, 20.855], [5.912, 7.223, 24.393], [4.59, 4.921, 18.684], [3.61, 5.662, 21.213], [5.339, 6.936, 20.857], [3.645, 2.496, 15.827], [10.009, 7.71, 16.395], [3.251, 1.968, 23.289], [7.062, 1.974, 24.831], [7.384, 0.225, 23.014], [4.218, 3.863, 20.547], [7.059, 8.974, 24.827], [3.25, 5.47, 23.288], [4.368, 10.413, 20.648], [2.131, 7.218, 23.001], [8.502, 8.974, 23.307], [8.494, 9.075, 21.154], [2.214, 2.137, 14.153], [7.678, 3.932, 16.105], [4.659, 0.221, 22.807], [9.879, 1.965, 24.777], [9.91, 0.212, 22.822], [9.342, 7.3, 20.531], [6.24, 1.705, 18.426], [8.0, 9.695, 12.315], [4.082, 6.185, 18.048], [2.657, 6.208, 17.507], [4.177, 7.351, 19.089], [7.794, 2.153, 14.179], [5.633, 7.87, 16.279], [0.707, 4.72, 16.259], [9.062, 5.442, 17.673], [0.572, 6.709, 19.474], [9.222, 8.615, 18.595], [3.324, 4.282, 14.897], [8.5, 4.062, 17.42], [6.342, 7.581, 14.996], [10.147, 8.949, 17.36], [7.036, 2.482, 15.409], [5.131, 6.448, 16.892], [3.461, 0.503, 15.734], [4.319, 8.619, 16.108], [0.145, 1.783, 12.727], [7.139, 1.549, 16.625], [0.824, 1.566, 14.105], [2.525, 9.404, 15.171], [2.478, 3.638, 19.607], [1.573, 4.838, 12.83], [7.83, 7.971, 13.035], [7.975, 0.48, 19.257], [4.354, 2.204, 17.779]]}, "structure_after_r2SCAN": {"cell_angstrom": [10.5, 10.5, 30.0], "elements": "Si O O O O O Si O O O O O Si Si O Si O O O Si O O O Si O Si Si Si O O Si Si O Si Si Si O O O Si Si O Si O O Si O O O O O Si O Si O O O O Si O Si O Si O O O O O O O O O O O O O O O Hf Hf O O O O O Hf Hf Hf Hf O O O O O O O Hf O Hf Hf O Hf O Hf Hf O O O O O Hf O O O O O O Hf O O O Hf O O Hf Hf O Hf O O Hf O Hf Hf O Hf O O O O O O Hf Hf O P O O O P O O O O O P O P P O O O O O P Po O O Po O O", "tags": "110111110011111110000100100001110110001000001000001010101010001011100111111222121221212111212211212222212221112112122112121111122212212211122211111111111111111111111111111", "positions_angstrom": [[0.807, 1.584, 11.254], [9.272, 2.824, 17.291], [5.498, 1.942, 7.738], [3.65, 7.512, 10.031], [6.386, 5.221, 12.924], [4.281, 9.804, 10.792], [2.48, 6.663, 9.366], [2.951, 9.282, 13.029], [8.62, 5.064, 6.639], [3.021, 6.167, 7.945], [3.961, 1.179, 12.434], [7.936, 4.177, 10.99], [4.922, 8.371, 10.48], [6.455, 4.221, 11.548], [3.828, 6.077, 13.076], [1.244, 4.568, 11.194], [5.367, 5.25, 10.82], [2.45, 4.68, 5.736], [6.457, 4.384, 7.968], [3.416, 8.642, 6.2], [3.221, 0.674, 7.378], [8.355, 5.933, 9.113], [1.993, 8.897, 6.996], [6.089, 3.212, 6.916], [1.382, 2.235, 16.868], [8.752, 9.887, 7.261], [2.376, 6.126, 6.43], [6.188, 8.374, 7.751], [5.011, 3.895, 5.913], [3.907, 1.954, 9.912], [2.973, 4.696, 13.351], [4.308, 2.42, 11.461], [9.232, 0.253, 5.961], [8.82, 5.479, 10.588], [0.073, 2.986, 16.286], [0.744, 7.982, 7.522], [3.233, 3.182, 7.731], [9.786, 8.64, 7.433], [1.124, 7.533, 9.064], [7.53, 5.58, 7.755], [8.826, 3.444, 6.54], [0.48, 1.343, 7.579], [0.002, 1.269, 6.019], [3.533, 9.895, 5.169], [2.288, 5.391, 10.31], [3.462, 3.5, 6.132], [7.404, 2.807, 6.068], [4.726, 8.61, 7.133], [8.807, 0.345, 8.58], [3.287, 2.171, 5.225], [8.673, 6.642, 11.689], [3.953, 1.818, 8.28], [1.813, 0.326, 11.178], [2.821, 0.724, 5.772], [3.684, 3.668, 12.295], [9.991, 2.781, 5.612], [5.893, 2.725, 11.477], [9.069, 2.975, 8.082], [5.179, 6.146, 12.203], [6.768, 6.92, 7.332], [9.789, 1.638, 8.639], [0.836, 6.633, 6.592], [3.228, 10.371, 11.861], [7.237, 9.408, 7.087], [5.525, 7.682, 11.835], [10.173, 1.651, 10.162], [1.563, 2.982, 11.082], [3.229, 7.18, 5.519], [1.272, 0.677, 5.258], [10.317, 4.899, 10.578], [5.213, 2.979, 15.108], [6.067, 8.509, 9.357], [-0.136, 9.066, 20.409], [8.208, 5.306, 20.958], [7.971, 1.946, 21.044], [9.259, 5.364, 24.576], [1.202, 5.37, 24.615], [6.77, 3.622, 22.807], [1.695, 1.731, 18.905], [0.054, 0.114, 24.196], [6.757, 7.044, 19.691], [9.297, 3.614, 22.618], [1.203, 8.864, 24.615], [2.307, 10.206, 19.03], [4.004, 5.376, 24.557], [9.009, 0.28, 20.416], [2.635, 8.869, 23.081], [7.031, 3.697, 20.58], [1.383, 8.401, 19.542], [2.743, 8.714, 21.004], [4.005, 1.875, 24.559], [0.573, 8.421, 17.565], [9.296, 7.116, 22.619], [4.045, 7.121, 22.598], [-0.058, 1.285, 19.548], [6.159, 8.351, 17.141], [7.887, 5.372, 23.103], [9.22, 9.94, 16.528], [7.887, 1.872, 23.103], [0.055, 7.117, 24.198], [6.772, 7.124, 22.808], [5.295, 0.124, 24.19], [4.004, 8.873, 24.555], [0.199, 6.115, 17.41], [0.056, 3.616, 24.198], [1.516, 0.116, 22.797], [4.044, 3.619, 22.602], [2.936, 1.712, 20.764], [7.233, 3.411, 18.513], [5.511, 4.969, 20.827], [5.297, 3.623, 24.19], [0.659, -0.084, 14.486], [5.4, 2.507, 20.011], [6.444, 5.374, 24.62], [5.003, 10.368, 18.741], [1.519, 3.619, 22.8], [9.26, 8.872, 24.575], [6.59, 8.991, 19.065], [10.092, 2.194, 14.95], [1.206, 1.865, 24.615], [5.283, 8.861, 20.683], [5.297, 7.124, 24.187], [4.133, 4.845, 18.499], [3.036, 5.575, 20.984], [4.803, 6.84, 20.693], [3.339, 2.447, 15.703], [9.512, 7.322, 16.216], [2.636, 1.868, 23.083], [6.447, 1.875, 24.625], [6.768, 0.125, 22.809], [3.662, 3.785, 20.326], [6.444, 8.875, 24.621], [2.635, 5.371, 23.083], [3.847, 10.326, 20.425], [1.516, 7.119, 22.796], [7.886, 8.874, 23.101], [7.952, 8.948, 20.919], [1.912, 2.059, 14.104], [7.372, 4.034, 16.103], [4.043, 0.122, 22.602], [9.264, 1.866, 24.571], [9.295, 0.112, 22.616], [8.805, 7.142, 20.317], [5.821, 1.594, 18.242], [8.399, 8.733, 13.529], [3.694, 6.123, 17.848], [2.275, 6.185, 17.284], [3.778, 7.3, 18.863], [7.48, 2.506, 14.06], [5.486, 7.598, 16.017], [0.277, 4.562, 16.159], [8.803, 5.225, 17.861], [0.156, 6.593, 19.389], [8.672, 8.268, 18.383], [2.963, 4.274, 14.886], [8.182, 3.924, 17.419], [6.396, 7.02, 14.988], [9.537, 8.647, 17.114], [6.699, 2.652, 15.277], [4.741, 6.326, 16.696], [3.432, 0.424, 15.515], [4.36, 8.398, 15.403], [-0.036, 1.494, 12.656], [6.762, 1.625, 16.426], [0.571, 1.371, 14.07], [2.502, 9.314, 14.977], [1.939, 3.596, 19.338], [1.456, 4.96, 12.762], [8.322, 6.9, 13.73], [7.514, 0.32, 19.018], [3.983, 2.165, 17.612]]}, "run_times": ["melt and quench of 2 cells with the learned potential PET-MAD, 64 runs (171 atoms): 2,550 to 6,141 s each on 4 vCPUs (AMD EPYC, Intel Xeon).", "r²SCAN relaxation, 126 runs (171 atoms): 370 to 3,231 s each on 16 vCPUs (AMD EPYC, Intel Xeon).", "HSE06 single point, 4 runs (171 atoms): 713 to 1,000 s each on 16 vCPUs (AMD EPYC)."]}